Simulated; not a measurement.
{"formula": "Mg8IrSn2", "space_group": "Immm", "property": "Mössbauer parameters", "of": {"nucleus": "193Ir"}, "method": {"name": "r²SCAN", "program": "dft", "known_error": "These runs use's own PAW data, which differ from the ground state's."}, "notes": ["Spin–orbit coupling is left out, which can move the gradients at and beside Ir and Sn. In our tests it moved some heavy elements' by next to nothing, and Bi's in Bi₂Se₃ by over half."], "values": {"sites": {"Ir": {"isomer_shift_mm_per_s": 0.4, "quadrupole_splitting_mm_per_s": -2.26, "Vzz_1e21_V_per_m2": -14.5, "asymmetry": 0.23, "Vzz_axis": "along b"}}}, "structure": {"cell": {"a": 4.711, "b": 6.898, "c": 14.314}, "sites": [["Mg", "4g", 0, 0.2252, 0], ["Mg", "4i", 0, 0, 0.174], ["Mg", "8l", 0, 0.2428, 0.3663], ["Ir", "2b", 0, 0.5, 0.5], ["Sn", "4j", 0.5, 0, 0.3205]], "relaxed_in": "r²SCAN", "starting_structure": "a calculated one from the Alexandria database"}, "ground_state": {"method": "r²SCAN", "program": "dft", "energy_above_hull_meV_per_atom": 52, "magnetic_order": "none"}, "notes_on_the_results": {"notes": ["The parameters are for atoms at rest. Velocities are for the γ ray of 73 keV. The splitting has the sign of eQVzz, for the ground level's tabulated quadrupole moment Q of +751 mb (Stone, IAEA, INDC(NDS)-0833, 2021).", "By Löwdin's projections in the DFT code, Ir's d orbitals hold 8.78 electrons, and dxy + dx²−y² − (dxz + dyz)/2 − dz² is −0.08, with z along the axis of Vzz. These counts move charge from anions to cations, so they compare only between sites with like neighbours, and to about 0.03 electron. A positive imbalance makes Vzz more positive, but uneven p orbitals, which aren't counted, often outweigh it.", "The isomer shift is against Ir metal, from the density at the nucleus by a straight line that is fitted to the measured shifts of 7 sites. So few sites make the known error itself unsure, and five of them are complex ions, which we calculated in salts of our own choice.", "The remaining notes are on the crystal's structure and ground state.", "The crystal's relaxation began in space group C2/m with 11 atoms in the primitive cell, and ended within 0.03 Å of the higher symmetry of space group Immm."]}, "run_times": {"this_property": ["r²SCAN single point with electric field gradients (11 atoms, 960 k-points): 2.4 min on 4 vCPUs (Intel Xeon).", "r²SCAN single point with electric field gradients on a coarser k-mesh as a check (11 atoms, 432 k-points): 42 s on 4 vCPUs (Intel Xeon).", "r²SCAN single point (11 atoms, 432 k-points): 11 s on 16 vCPUs (AMD EPYC).", "Together these used 15 vCPU-minutes."]}}